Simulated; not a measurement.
{"formula": "Y2AlGe3", "space_group": "Pnma", "property": "orbital make-up of the electronic states", "method": {"name": "r²SCAN, with Löwdin's projections of the states", "program": "our DFT code", "known_error": "In our tests on 61 crystals, our DFT code and VASP agreed within 0.05 eV on a centre and 1 point on a share nine times in ten, but another choice of orbitals often changes a share by 10 to 60% of itself, and typically moves a centre by 0.1 eV, or by 0.3 for an early metal's d and 0.7 for a metal's p."}, "notes": ["Our DFT code projects the states on free atoms' orbitals, made orthogonal by Löwdin's method, and our own script averages over energy, so counts and shares are approximate.", "A shell's centre is the mean energy of the middle 80% of its filled states, over all its element's atoms, and its marks are the means around their 10% and 90% points. Its count includes its share of the bonds, so a formally empty shell has one too.", "Energies are from the Fermi level, and states are counted down to −17 eV. A shell may have gaps between its marks, so its centre is a mean and needn't be a level. Weight in a distant band can pull a mark far out, and the centre too.", "Densities of states are of both spins, and are converged to about 5%, except beside narrow peaks and in dips. Those at the Fermi level are averaged over about 0.1 eV, so beside a steep edge they take in its tail.", "The rest of the states lies in shells that aren't named, such as most elements' outer s, or in no orbital, as between the atoms. Most metals' empty p shells aren't projected on, so their neighbours' counts and shares take in part of that weight.", "The d shell of Y is wide enough to take in part of the neighbours' states, so its weight in the filled states and at the Fermi level can be too high."], "structure": {"cell": {"a": 6.803, "b": 4.21, "c": 17.692}, "sites": [["Y", "4c", 0.1751, 0.25, 0.203], ["Y", "4c", 0.1661, 0.25, 0.4137], ["Al", "4c", 0.4484, 0.25, 0.5622], ["Ge", "4c", 0.0267, 0.25, 0.6774], ["Ge", "4c", 0.1374, 0.25, 0.8136], ["Ge", "4c", 0.2475, 0.25, 0.0332]], "relaxed_in": "r²SCAN", "starting_structure": "a calculated one from the Materials Project"}, "values": {"filled_shells": {"Y 4d": {"electrons_per_atom": 2.1, "centre_eV": -2.78, "lower_mark_eV": -8.2, "upper_mark_eV": -0.5}, "Al 3p": {"electrons_per_atom": 2.0, "centre_eV": -4.8, "lower_mark_eV": -9.9, "upper_mark_eV": -1.4}, "Ge 4s": {"electrons_per_atom": 1.3, "centre_eV": -8.94, "lower_mark_eV": -11.2, "upper_mark_eV": -4.0}, "Ge 4p": {"electrons_per_atom": 2.9, "centre_eV": -3.16, "lower_mark_eV": -6.7, "upper_mark_eV": -1.2}}, "states_at_the_fermi_level_per_eV_per_atom": 0.35, "mean_states_per_eV_per_atom_in_ranges_from_the_fermi_level": {"−1.5 to 0 eV": 0.31, "−0.3 to 0 eV": 0.41, "0 to 0.3 eV": 0.34, "0 to 1.5 eV": 0.42}, "shares_at_the_fermi_level_percent": {"Y 4d": 50, "Ge 4p": 33, "Al 3p": 6, "Ge 4s": 4, "the rest": 7}, "states_at_the_fermi_level_per_eV_per_atom_of_its_element": {"Y 4d": 0.53, "Al 3p": 0.13, "Ge 4s": 0.027, "Ge 4p": 0.23}}, "ground_state": {"method": "r²SCAN", "program": "our DFT code", "energy_above_hull_meV_per_atom": 6, "magnetic_order": "none"}, "notes_on_the_results": {"notes": ["Within 1.5 eV of the Fermi level the density of states, per eV and atom and averaged over about 0.1 eV, is highest (0.59) at the upper end of that range. Within 1.5 eV of the Fermi level it is lowest (0.13) at −0.55 eV."]}, "run_times": {"this_property": ["Our DFT code, r²SCAN single point with density of states (24 atoms, 135 k-points, 640-point k-mesh for the density of states): 94 s on 16 vCPUs (AMD EPYC)."]}}